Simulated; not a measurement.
{"formula": "Pb2WF8", "space_group": "P-1", "property": "magnetic ground state among collinear orders", "method": {"name": "r²SCAN+U+rVV10 (U = 3 eV on W)", "program": "dft", "known_error": "On oxides and halides with a U in our tests, it told rightly whether a magnet has a net moment or is an antiferromagnet in 158 of 184, missed measured ordered moments by 0.3 μB on average, and gave an order to 10 of 11 that really have none. Its competing phases and elements may have used any of our builds. Put on one zero, their energies agreed within 0.13 meV per atom in nine of ten, but about one magnetic run in fifty ended in another state."}, "notes": ["The moments are spins alone, and a site's is that within a sphere whose radius is about 0.4 of its atom's shortest bond. That holds only a third to three quarters of a 4d or 5d ion's spin.", "A label such as F1 counts that element's sites, in the structure's order.", "The values with spin–orbit coupling rest on a further run, with no atom moved and the spins started along c. All the others leave it out.", "The magnetic orders were compared without spin–orbit coupling, which is strong on W, and can change which is lowest."], "caution": "Some of these results are doubtful; see the notes after them.", "structure": {"cell": {"a": 4.674, "b": 5.149, "c": 7.247, "alpha": 108.79, "beta": 105.21, "gamma": 94.09}, "sites": [["Pb", "2i", 0.3244, 0.3305, 0.6507], ["W", "1a", 0, 0, 0], ["F", "2i", 0.2327, -0.0011, 0.2801], ["F", "2i", 0.2589, 0.8063, 0.852], ["F", "2i", 0.2411, 0.5991, 0.4498], ["F", "2i", 0.2288, 0.3562, 0.0358]], "relaxed_in": "r²SCAN+U+rVV10 (U = 3 eV on W)", "starting_structure": "a calculated one from the Alexandria database"}, "values": {"magnetic_order": "antiferromagnetic", "kind_of_order_is_decided_in_this_method": false, "net_moment_μB_per_formula_unit": 0.0, "site_moments_μB": {"W": [0.91, -0.91], "F1": [0.04, -0.04]}, "with_spin_orbit": {"sizes_of_spin_moments_μB": {"W": 0.89}}, "without_it_on_the_same_k_points": {"sizes_of_spin_moments_μB": {"W": 0.91}}, "list_of_orders": [{"order": "the ground state's order (spins opposed in all of the W–W pairs at 4.67 Å, all at 5.15 Å, none at 7.20 Å and all at 7.25 Å)", "energy_meV_per_magnetic_atom": -0.5}, {"order": "spins opposed in all of the W–W pairs at 4.67 Å, none at 5.15 Å, all at 7.20 Å and none at 7.25 Å", "energy_meV_per_magnetic_atom": -0.4}, {"order": "spins opposed in all of the W–W pairs at 4.67 Å, all at 5.15 Å, none at 7.20 Å and none at 7.25 Å", "energy_meV_per_magnetic_atom": -0.3}, {"order": "spins opposed in all of the W–W pairs at 4.67 Å, none at 5.15 Å, all at 7.20 Å and all at 7.25 Å", "energy_meV_per_magnetic_atom": -0.3}, {"order": "parallel spins", "energy_meV_per_magnetic_atom": 0}]}, "ground_state": {"method": "r²SCAN+U+rVV10", "program": "dft", "energy_above_hull_meV_per_atom": 0}, "notes_on_the_results": {"notes": ["By their coarse meshes of k-points, the list's energies can be several meV off.", "The lowest orders that were compared lie within 1 meV per magnetic atom of each other, so in this method the crystal would order only below about 10 K, if at all, unless other pairs of spins couple more strongly.", "The crystal's relaxation moved far from the starting structure.", "The magnetic order is undecided, since the lowest states are too close to rank with confidence. One of them has a net moment of 2.0 μB per formula unit, and the values are for another. Spins are opposed in all of the W–W pairs at 4.67 Å and in all at 5.15 Å. The spins form alternating (1 1 −1) layers, 3.3 Å apart.", "This is the lowest state found from 13 collinear starts. The list's distances and energies, per W, are from rougher runs with fewer k-points, on the structure relaxed from parallel spins. With the full k-points, and relaxed only where that promised a gain, this state lies 0.5 meV per W below parallel spins. Relaxing this order promised next to no gain, so its structure is the one to which the parallel start relaxed. The gap depends on the order: in r²SCAN+U+rVV10 and on the same k-points, another state, with a net moment of 2.0 μB per formula unit, has a gap that is 0.18 eV narrower. The list leaves out further states, from 0.0 up.", "The electrons with a U may settle in several states, and this is the lowest that a search found in this cell.", "The gap in r²SCAN+U+rVV10 may be too narrow, but a U on Mo or W can also open a gap in a crystal that is really a metal."]}}